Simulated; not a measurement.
{"formula": "Zr2Cr3Fe", "space_group": "Amm2", "property": "a calculation that gave no result", "of": {"calculation": "magnetocrystalline anisotropy", "settings": {"functional": "r2SCAN", "self-consistent": false}}, "method": {"name": "magnetocrystalline anisotropy, for the crystal as relaxed in r²SCAN", "program": "dft"}, "notes": ["The remaining notes are on the crystal's structure and ground state.", "r²SCAN puts the magnetic metals Cr, Fe and Co too low in energy beside many of their compounds, so one that has been made can seem unstable, most of all where that element is among its competing phases.", "A non-collinear magnetic order, of which none was calculated, may be lower.", "r²SCAN can give a metal moments that are too large, or that the real one lacks, and can choose the wrong order.", "r²SCAN's large moments on Cr made several metals' volumes over 5% too large in our tests."], "caution": "The crystal's structure or ground state is in some doubt; see the notes after the results.", "structure": {"cell": {"a": 8.239, "b": 5.117, "c": 9.193}, "sites": [["Zr", "4c", 0.1952, 0, 0], ["Zr", "4c", 0.3177, 0, 0.3322], ["Cr", "2a", 0, 0, 0.5028], ["Cr", "2b", 0.5, 0, 0.8359], ["Cr", "4c", 0.261, 0, 0.6645], ["Cr", "4d", 0, 0.2448, 0.254], ["Fe", "4e", 0.5, 0.2435, 0.0805]], "relaxed_in": "r²SCAN", "starting_structure": "a calculated one from the Materials Project"}, "ground_state": {"method": "r²SCAN", "program": "dft", "energy_above_hull_meV_per_atom": 129, "magnetic_order": "ferrimagnetic"}, "notes_on_the_results": {"notes": ["The anisotropy is not settled, since the spins' response to spin–orbit coupling comes out unstable. An unstable response may be the method's fault, or the calculated collinear order may be no minimum.", "The remaining notes are on the crystal's structure and ground state.", "Another structure of this formula, one built by analogy with a form of Zr₂V₃Fe, in space group C2/m, lies 6 meV per atom below the crystal.", "In its magnetic order, a distortion strains the crystal by up to 1.4% and shifts atoms by up to 0.05 Å, which is averaged out in the structure that is given."]}, "run_times": {"this_calculation": ["r²SCAN single point with force-theorem magnetic anisotropy, stopped by an error, 3 runs (12 atoms, 180 k-points, spin-polarised): 98 s to 4.2 min each on 16 vCPUs (AMD EPYC), summing to 8.2 min."]}}